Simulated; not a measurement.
{"formula": "Y2ScZn6", "space_group": "P6/mmm", "property": "optical response and colour of a metal", "method": {"name": "r²SCAN", "program": "dft", "known_error": "In our tests on 21 metals, its reflectance near 633 nm missed the measured one by 4 percentage points in the median, but by 19 to 28 in copper, TiN and AuAl₂, and in an earlier test by 38 in VN."}, "notes": ["The spectrum is that of independent particles, without local fields or spin–orbit coupling. The free electrons' damping isn't calculated, but taken as 0.1 eV. The transitions between bands are smeared by 0.1 eV, and their lifetimes, which would smooth peaks and dips, are left out.", "A reflectance is a flat surface's at normal incidence, and the colour is that of its mirror reflection in daylight. They and ε are means over polarisations. The film is free-standing and has that mean ε, and the sunlight is AM1.5G. The sphere is far smaller than the wavelength, and a value for a range is a mean over photon energy. The dip is the lowest clear local minimum from 390 to 750 nm, and its place is only rough.", "The lowest plasmon is taken as the first energy at which ε₁ rises through zero with an ε₂ under 2, or under 5 if that zero is sharp. The strongest peak of energy loss can lie far higher. Over 8 eV ε₁ often grazes zero, so the plasmon can be many eV wide, and another zero could have counted. Its energy hasn't been tested against measurement."], "structure": {"cell": {"a": 7.589, "c": 3.436}, "sites": [["Y", "2c", "1/3", "2/3", 0], ["Sc", "1a", 0, 0, 0], ["Zn", "6k", 0.3281, 0, 0.5]], "relaxed_in": "r²SCAN", "starting_structure": "a calculated one from the Alexandria database"}, "values": {"unscreened_plasma_energy_of_free_electrons_eV": 5.16, "least_unscreened_plasma_energy_over_polarisations_eV": 4.41, "polarisation_of_plasmon_and_onset": "along c", "lowest_plasmon_eV": 13.58, "interband_onset_eV": null, "reflectance_percent": {"450 nm": 34, "550 nm": 52, "633 nm": 60, "650 nm": 61}, "permittivity_at_633_nm": {"ε1": -6.7, "ε2": 12}, "dip_in_reflectance": {"wavelength_nm": 440, "reflectance_percent": 34}, "interband_ε2": {"0.5 eV": 51, "0.75 eV": 33, "1 eV": 16, "1.25 eV": 20, "1.5 eV": 17, "2 eV": 11, "3 eV": 6.7, "5 eV": 9.4}, "plasmonic_quality_−ε1/ε2_at_633_nm": 0.57, "colour_CIELAB": {"L*": 77, "a*": 3, "b*": 19, "C*": 19}, "sunlight_absorbed_by_an_opaque_piece_percent": 39, "daylight_through_a_10_nm_film_percent": 43, "width_of_hyperbolic_range_eV": 0.0, "absorption_of_a_small_sphere_in_water_um2_per_um3": {"400 to 700 nm": 27, "700 to 1350 nm": 6.4}, "mean_interband_ε2_from_800_to_2500_nm": 26}, "ground_state": {"method": "r²SCAN", "program": "dft", "energy_above_hull_meV_per_atom": 31, "magnetic_order": "none"}, "notes_on_the_results": {"notes": ["The free electrons' plasma energy is 5.16 eV (4.4 across c and 6.4 along c). The plasmon is given for light polarised along c, where the crystal conducts best. That polarisation's ε₁ first rises through zero at 3.46 eV, but with an ε₂ of 7.0 that is too damped to count as a plasmon. The lowest zero that is sharp, or has little loss, is the plasmon at 13.58 eV.", "Up to 8 eV, the mean ε₂ of the transitions between bands has local peaks of 23 at 1.4 eV and 12 at 4.3 eV. For light polarised along c, the ε₂ of the transitions between bands is already over 1 at 0.3 eV, the lowest energy that is looked at, so no onset is given. A clear window, in which it stays under 1 just above the plasmon, is looked for only where the plasmon lies under 5 eV.", "At 633 nm, depending on the polarisation, it reflects 59% across c and 62% along c, a contrast of 3 points.", "Between 0.5 and 5 eV, a small sphere of it in water absorbs with its most prominent peak at 2.36 eV, where its cross-section for each volume is 33 μm² per μm³ and ε is −1.2 + 5.6i for the polarisation that absorbs most. By 5 eV that cross-section has risen further, to 61. The sphere's plasmon needs ε₁ near −3.5 and a small ε₂.", "From 2.46 eV to 3.45 eV, ε₁ is negative for one polarisation and positive for another, and that is the widest of several such stretches. But to count as hyperbolic it has to be larger in size than ε₂ in both, and no such range is 0.05 eV wide. Within that stretch it comes nearest at 2.76 eV, where ε is 2.9 + 5.4i across c and −4.0 + 7.8i along c."]}, "run_times": {"this_property": ["r²SCAN single point with independent-particle optics (9 atoms, 468 k-points, 120 bands, k·p interpolation between the k-points): 69 s on 4 vCPUs (AMD EPYC)."]}}